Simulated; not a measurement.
{"formula": "Rb3CrNp3Se8", "space_group": "R-3m", "property": "magnetic ground state among collinear orders", "method": {"name": "r²SCAN+rVV10", "program": "dft", "known_error": "On compounds of Ce, Yb and the actinides in our tests, it told rightly whether a magnet has a net moment or is an antiferromagnet in 29 of 41, and gave moments to 30 of 43 that have no magnetic order."}, "notes": ["The moments are spins alone, and a site's is that within a sphere whose radius is about 0.4 of its atom's shortest bond.", "A label such as Se1 counts that element's sites, in the structure's order.", "The values with spin–orbit coupling rest on a further run, with no atom moved and the spins started along c. All the others leave it out. A small change in an actinide's spin doesn't show that the coupling matters little.", "The polarisation is averaged over about 0.1 eV.", "A partly filled 5f shell has several states in r²SCAN, and a calculation can end in one that is up to 0.1 eV per atom above the lowest, with another gap and another ranking of the magnetic orders.", "The moments on neptunium are the spins alone, without the orbital moment, which opposes the spin and is usually as large or larger. The real moments on neptunium, and their order, may be quite different, or they may vanish.", "Without a U, r²SCAN+rVV10 can turn an insulating sulfide or selenide with moments into a metal, as r²SCAN did GaV₄S₈ in our tests, though most such metals had no gap in HSE06 either.", "r²SCAN+rVV10 can give a metal moments that are too large, or that the real one lacks, and can choose the wrong order."], "caution": "Some of these results are doubtful; see the notes after them.", "structure": {"cell": {"a": 8.233, "c": 24.276}, "sites": [["Rb", "9d", 0.5, 0, 0.5], ["Cr", "3a", 0, 0, 0], ["Np", "9e", 0.5, 0, 0], ["Se", "6c", 0, 0, 0.2657], ["Se", "18h", 0.1547, 0.8453, 0.0619]], "relaxed_in": "r²SCAN+rVV10", "starting_structure": "a calculated one from the Alexandria database"}, "values": {"magnetic_order": "ferromagnetic", "kind_of_order_is_decided_in_this_method": false, "net_moment_μB_per_formula_unit": 14.0, "magnetisation_T": 0.34, "site_moments_μB": {"Cr": 3.14, "Np": 3.5, "Se1": -0.06, "Se2": -0.1}, "spin_polarisation_at_fermi_level_percent": 100, "whole_band_gap_of_the_insulating_spin_eV": 2.62, "with_spin_orbit": {"sizes_of_spin_moments_μB": {"Cr": 3.21, "Np": 3.34}, "net_spin_moment_μB_per_formula_unit": 13.61}, "without_it_on_the_same_k_points": {"sizes_of_spin_moments_μB": {"Cr": 3.14, "Np": 3.5}, "net_spin_moment_μB_per_formula_unit": 14.0}, "list_of_orders": [{"order": "parallel spins", "energy_meV_per_magnetic_atom": 0}, {"order": "spins opposed in none of the Cr–Np pairs at 4.12 Å, none of the Np–Np pairs at 4.12 Å and all of the Cr–Np pairs at 8.43 Å", "energy_meV_per_magnetic_atom": 0.0}, {"order": "Cr opposed to Np (spins opposed in all of the Cr–Np pairs at 4.12 Å, none of the Np–Np pairs at 4.12 Å and all of the Cr–Np pairs at 8.43 Å)", "energy_meV_per_magnetic_atom": 34}]}, "ground_state": {"method": "r²SCAN+rVV10", "program": "dft", "energy_above_hull_meV_per_atom": 43}, "notes_on_the_results": {"notes": ["By their coarse meshes of k-points, the list's energies can be several meV off.", "The magnetic order is undecided, since the lowest states are too close to rank with confidence. One of them has opposed spins and no net moment, and the values are for another.", "This is the lowest state found from nine collinear starts. The list's distances and energies, per Cr or Np atom, are from rougher runs with fewer k-points, on the structure relaxed from parallel spins. With the full k-points, and relaxed only where that promised a gain, the best other state lies within 0.1 meV per Cr or Np atom of it. The list leaves out further states, from +34 up.", "The Cr ions lie on a symmetry axis and, by a rough count from the net moment, may have their d level partly filled, and no run started from a Jahn–Teller distortion that alternates from ion to ion. So r²SCAN+rVV10 could have missed a gap that needs such a distortion, or an order of the orbitals or charges.", "It is a half-metal, with its gap in the minority spin. r²SCAN puts the filled 5f levels of neptunium too high and the empty ones too low, which can close a gap, and then makes its magnetic order and spin polarisation unreliable.", "Spin–orbit coupling takes the ground state's density of states at the Fermi level from 0.18 to 0.60 per eV per atom. So large a change may come from a sharp peak, and is then unreliable."]}}